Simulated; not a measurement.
{"formula": "K3Nd(PO4)2", "space_group": "P2_1/m", "property": "point defect", "of": {"defect": "Nd vacancy"}, "method": {"name": "r²SCAN supercell at one k-point, searched from several starting structures in PBEsol, corrected for its size, and set against HSE06's band edges", "program": "VASP 6.6.1, with our DFT code for the band edges and the permittivity, and pydefect 0.10.1 for the correction"}, "notes": ["Only the nearest neighbours are listed, so longer bonds may be left out.", "The remaining notes are on the crystal's structure and ground state.", "Nd is calculated as trivalent, with its 4f electrons held in the core, so their moment and levels are left out. Its PAW file is pslibrary's, regenerated with an added f projector that was set by agreement with VASP.", "The gap in r²SCAN is usually too narrow, but the 4f levels that are left out, above all Pr's and Tb's, can really lie inside a wide gap, and make the real one narrower still."], "caution": "Some of these results are doubtful; see the notes after them.", "structure": {"cell": {"a": 7.439, "b": 5.649, "c": 9.551, "beta": 90.77}, "sites": [["K", "2e", 0.008, 0.25, 0.1898], ["K", "2e", 0.3001, 0.25, 0.9173], ["K", "2e", 0.863, 0.25, 0.5942], ["Nd", "2e", 0.5069, 0.25, 0.2926], ["P", "2e", 0.3033, 0.25, 0.5745], ["P", "2e", 0.7359, 0.25, 0.9141], ["O", "2e", 0.2166, 0.25, 0.4261], ["O", "2e", 0.509, 0.25, 0.5547], ["O", "2e", 0.6789, 0.25, 0.0693], ["O", "2e", 0.9398, 0.25, 0.9002], ["O", "4f", 0.2459, 0.0266, 0.6555], ["O", "4f", 0.3434, 0.5274, 0.159]], "relaxed_in": "r²SCAN", "starting_structure": "a calculated one from the Materials Project"}, "values": {"stable_charges": null, "transition_levels": null, "formation_energy_with_fermi_level_at_valence_band_top_eV": null, "formation_energy_with_fermi_level_in_mid_gap_eV": null}, "ground_state": {"method": "r²SCAN", "program": "our DFT code", "energy_above_hull_meV_per_atom": 0, "magnetic_order_without_4f_moments": "none"}, "notes_on_the_results": {"notes": ["By its imaginary polar vibration the perfect crystal would distort at 0 K, and these numbers are for the undistorted form.", "Charges from +1 to −3 were calculated, in a supercell of 112 atoms whose images lie 12.0 Å apart. There, at one mean-value k-point, away from Γ, VASP relaxed 46 defect structures with PBEsol, and then, with r²SCAN, the best at each charge that the defect held. A relaxation stops, often at its first step in the second functional, once it is predicted to gain under 4 meV more in the first or 8 meV in the second, and that gain is counted. One that runs out of steps may have up to 50 meV left. The size correction (after Kumagai and Oba) uses a static permittivity taken as 7 to 50 by axis. In our DFT code's perturbation theory with r²SCAN a polar vibration is imaginary, at 57i cm⁻¹, so the crystal has no static permittivity of its own, and that vibration is taken as real and very soft.", "The band edges are HSE06's, by our DFT code, 6.7 eV apart. Aligned by the mean electrostatic potential, HSE06's valence-band top lies 0.81 eV below r²SCAN's, and its conduction-band bottom 0.27 eV above r²SCAN's, whose gap is 5.63 eV with the supercell's settings. The 4f electrons of Nd are held in the core, so any band edge, level or trapping that they would bring is left out. Unless it is said below, a deep level stays put while those edges move, so its depth changes by that edge's shift.", "The defect's levels aren't settled, since the perfect crystal itself gains by the distortion that the defect sets off.", "What follows is what came out all the same, and none of it is settled. Started from the distortion around one of the defect's states, the perfect supercell falls by 0.13 eV in PBEsol, and each state's energy may hold a gain of that kind. As the Fermi level rises through the gap, the defect's charge goes from 0 to −1, then −2, then −3. (0/−1) isn't settled: at a charge of 0, a further hole may well be held like the one before it, but this method can't show by how much. (−1/−2) isn't settled: at a charge of −1, a further hole may well be held like the one before it, but this method can't show by how much. (−2/−3) lies 2.54 eV above the valence-band top and 4.17 eV below the conduction-band bottom: its hole traps itself on a pair of O that were 2.52 Å apart. That comes from the closed shell's own orbital, counted from the band edge, which avoids the self-interaction that spreads such a carrier. This level moves with that edge, so HSE06's shift is no part of its depth. It isn't known whether the defect can turn positive.", "At a charge of −3, its 7 nearest O (at first 2.35 to 2.52 Å away) move by 0.2 to 0.4 Å outwards. At a charge of −2 the defect has the trapped hole. It is shared by two O, which close from 2.52 to 2.27 Å and hold 55% and 37% of its orbital.", "At a charge of −1 it can rearrange, but the best such structure that was found misses being stable by 0.74 eV where it comes nearest: one O atom nearby moves 1.0 Å, and then has 1 O at 1.57 Å and 1 P at 1.68 Å, while 5 other O atoms move 0.6 to 0.9 Å.", "Formation energy, not settled: −0.42 eV with the Fermi level in mid-gap (6.68 eV or less at the valence-band top and −10.49 eV at the conduction-band bottom), under the conditions of growth that favour the defect most, with a chemical potential, counted from the element at 0 K, of −9.46 eV for Nd, in equilibrium with O₂ gas at 1000 K and 1 bar, solid K₅P₃O₁₀ (structure by analogy) and solid KPO₃ from the Materials Project. Under the conditions that favour it least, it costs 6.65 eV more. Where the energy is below zero, the defect would form until it had moved the Fermi level.", "At a charge of −2 the defect can capture an electron from the conduction-band bottom, which frees 4.17 eV. Its luminescence isn't settled, since its levels aren't, so these numbers are only for information. The atoms then move, by 3.6 amu^½ Å in mass-weighted distance, and give 1.48 eV to phonons, so the emission peaks at 2.69 eV. Of that relaxation, 0.39 eV is the correction for the cell's size, mostly for the ions' polarisation beyond it. The motion and its forces are only those within the cell. By the forces that set off that motion, the phonons' mean energy is 75 meV, and so the Huang–Rhys factor is 20. That makes the band 0.79 eV wide at half its height in the cold, and 0.83 eV at 300 K. The two states' parabolas cross 1.2 eV up, which is the classical barrier to capture without light. Any error in HSE06's gap passes into these energies.", "At a charge of 0 at least one starting structure didn't settle, or rearranged the whole cell, and is left out. At a charge of −1 or above, the vacancy's holes can bond the anions around it in many ways. So further starting structures brought those anions together, or moved one towards the empty site. The most promising new structures, if any, were also relaxed in r²SCAN, and count where it finds them clearly lower. A still lower one isn't ruled out.", "These further numbers aren't settled. States at a charge of +1 and 0 aren't counted, since this method can't put a further, loosely held hole on the same footing as the trapped first one. If they are counted, then by r²SCAN's own states, at +1, 0, −1, −2 and −3, without the trapped one, the metastable (0/−1) lies 0.36 eV above the valence-band top, (+1/−1) lies 0.66 eV above the valence-band top, (−1/−3) lies 1.02 eV above the valence-band top and the metastable (−1/−2) lies 1.11 eV above the valence-band top. A carrier in a wide orbital is counted from its band edge there, and moves with it from r²SCAN to HSE06. The energy of so spread a hole depends on the cell. At its one k-point, the perfect crystal's highest filled level lies 0.00 eV below the valence-band top."], "on_the_method": {"known_error": "This sort of defect wasn't checked systematically, but donors' levels deeper than 0.1 eV were 0.4 eV from measured ones on average, and anion vacancies' 0.6 eV; formation energies were 0.5 eV off for Schottky and Frenkel pairs, nearly all in halides, and a like calculation of neutral oxygen vacancies was 0.8 eV off."}}, "run_times": {"this_property": ["Our DFT code, r²SCAN single point (28 atoms, 24 k-points): 24 s on 4 vCPUs (Intel Xeon).", "Our DFT code, HSE06 single point with band energies (28 atoms, 18 k-points, bands at 2 k-points): 3.0 min on 16 vCPUs (Intel Xeon).", "Our DFT code, r²SCAN single point with band energies (28 atoms, 48 k-points, bands at 4 k-points): 19 s on 16 vCPUs (Intel Xeon).", "Our DFT code, r²SCAN DFPT Γ-point phonons, permittivity and Born charges with their ground state (28 atoms, 24 k-points): 12 min on 16 vCPUs (AMD EPYC).", "pydefect, finite-size charge corrections, 57 runs: 2 to 11 s each on 4 vCPUs, summing to 2.9 min.", "Its runs, timed or not, include those on the perfect crystal, and any on an element, but not those behind its hull of competing phases."]}}